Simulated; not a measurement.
{"formula": "LaOs2Si2", "space_group": "I4/mmm", "property": "relaxed structure and formation energy", "method": {"name": "r²SCAN", "program": "our DFT code", "known_error": "On alloys and other crystals with few anions or none in our tests, it missed measured formation enthalpies by 0.05 eV per atom and volumes by 1.5% on average. Its competing phases and elements may have used one too. Put on one zero, their energies agreed within 0.13 meV per atom in nine of ten, but about one magnetic run in fifty ended in another state."}, "notes": ["A learned potential took the relaxation's first steps, and DFT finished it. No distortion of lower symmetry was looked for, except any that an order of spins or orbitals brings, so the crystal may be unstable against one.", "The values with spin–orbit coupling rest on a further run, with no atom moved. All the others leave it out. In our tests on six compounds, our DFT code and VASP differed by 0.01 eV per atom on average in the coupling's effect on the formation energy.", "The hull is built from a list of measured and predicted phases of these elements, in the same method. Most of those were relaxed by a learned potential and then loosely by DFT, which in a few left the potential's cell as it was.", "In our tests the cohesive energies of 22 transition metals missed by 0.4 eV per atom on average, and a compound carries its elements' errors in proportion.", "The states at the Fermi level are averaged over about 0.1 eV.", "The formation energy is relative to double hcp La, hcp Os and diamond Si.", "Our list of phases has no other structure of this formula, so none was compared."], "values": {"formation_energy_eV_per_atom": -0.759, "energy_above_hull_meV_per_atom": 0, "cohesive_energy_eV_per_atom": 6.66, "band_gap_eV": 0.0, "states_at_fermi_level_per_eV_per_atom": 0.42, "unenhanced_sommerfeld_coefficient_mJ_per_K2_per_mol_of_atoms": 0.99, "density_g_per_cm3": 10.64, "volume_Å3_per_atom": 17.96, "magnetic_order": "none", "formation_energy_with_spin_orbit_eV_per_atom": -0.742, "band_gap_with_spin_orbit_eV": 0.0, "states_at_fermi_level_with_spin_orbit_per_eV_per_atom": 0.45, "dimensions_of_bonding": 3, "is_polar": false, "nearest_neighbours_Å": {"Os–Si": 2.39, "La–Os": 3.28}, "neighbours": {"La": "8 Os at 3.28 Å and 8 Si at 3.30 Å [2 more Si at 3.62 Å]", "Os": "4 Si at 2.39 Å, 4 Os at 2.99 Å and 4 La at 3.28 Å", "Si": "4 Os at 2.39 Å, 1 Si at 2.78 Å and 4 La at 3.30 Å [1 more La at 3.62 Å]"}, "lowest_mixture_of_other_formulas": [{"formula": "La2Os3Si5", "space_group": "P4/mnc", "share_of_atoms": 0.571, "formation_energy_eV_per_atom": -0.747, "structure_is_by_analogy": true}, {"formula": "La3Os4Si4", "space_group": "I-43m", "share_of_atoms": 0.314, "formation_energy_eV_per_atom": -0.696, "structure_is_from": "Alexandria"}, {"formula": "Os", "share_of_atoms": 0.114}], "energy_above_that_mixture_meV_per_atom": -114}, "structure": {"cell": {"a": 4.234, "c": 10.019}, "sites": [["La", "2a", 0, 0, 0], ["Os", "4d", 0, 0.5, 0.25], ["Si", "4e", 0, 0, 0.3612]], "relaxed_in": "r²SCAN", "before_relaxation": {"source": "a calculated one from the Materials Project", "space_group": "I4/mmm", "cell": {"a": 4.233, "c": 10.021}, "sites": [["La", "2a", 0, 0, 0], ["Os", "4d", 0, 0.5, 0.25], ["Si", "4e", 0, 0, 0.3616]]}}, "measured": ["Measured at an unlisted temperature: a = 4.199 Å and c = 10.061 Å (Hiebl et al., Solid State Communications 48, 211, 1983; COD 1538243). The relaxed volume is 1.2% larger. Only the cell is compared, since that entry's coordinates are uncertain."], "notes_on_the_results": {"notes": ["The relaxed crystal is itself among the listed phases, one from the Materials Project, and the Materials Project or the COD lists a sample in its space group.", "No lower state came from starting with parallel or opposed spins."]}, "run_times": {"relaxation_and_ground_state": ["Our DFT code, r²SCAN single point, 13 runs: from 6 s (5 atoms, 400 k-points, light settings) to 15 s (10 atoms, 216 k-points, spin-polarised, light settings) on 4 vCPUs (AMD EPYC), summing to 2.0 min.", "Our DFT code, r²SCAN relaxation (5 atoms, 400 k-points, 6 steps): 8 s on 4 vCPUs (AMD EPYC).", "Our DFT code, r²SCAN single point with band energies (5 atoms, 512 k-points, bands at 210 k-points): 11 s on 4 vCPUs (AMD EPYC).", "Our DFT code, r²SCAN single point with density of states (5 atoms, 243 k-points, 1,944-point k-mesh for the density of states): 9 s on 4 vCPUs (AMD EPYC).", "Our DFT code, r²SCAN+SOC single point with density of states (5 atoms, 243 k-points, 1,944-point k-mesh for the density of states): 8 s on 16 vCPUs (AMD EPYC).", "Together these used 12 vCPU-minutes."]}}